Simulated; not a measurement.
{"formula": "Cs3NaNp3S8", "space_group": "R-3m", "property": "orbital make-up of the electronic states", "method": {"name": "r²SCAN+rVV10, with Löwdin's projections of the states", "program": "our DFT code", "known_error": "In our tests on 61 crystals, our DFT code and VASP agreed within 0.05 eV on a centre and 1 point on a share nine times in ten, but another choice of orbitals often changes a share by 10 to 60% of itself, and typically moves a centre by 0.1 eV, or by 0.3 for an early metal's d and 0.7 for a metal's p."}, "notes": ["Our DFT code projects the states on free atoms' orbitals, made orthogonal by Löwdin's method, and our own script averages over energy, so counts and shares are approximate.", "A shell's centre is the mean energy of the middle 80% of its filled states, over all its element's atoms, and its marks are the means around their 10% and 90% points. Its count includes its share of the bonds, so a formally empty shell has one too.", "Energies are from the valence-band top, and states are counted down to −12 eV, or −17 for Cs 5p, Np 6d and S 3p. A shell may have gaps between its marks, so its centre is a mean and needn't be a level. Weight in a distant band can pull a mark far out, and the centre too.", "In reality the 5f states of Np are much changed by spin–orbit coupling and by correlation, which are left out, so their figures are only a rough guide.", "The shares of the highest filled and the lowest empty state are means over any states that are degenerate with them. Those within 0.3 eV can differ, since a flatter band nearby can outweigh that state.", "The rest of the states lies in shells that aren't named, such as most elements' outer s, or in no orbital, as between the atoms. Most metals' empty p shells aren't projected on, so their neighbours' counts and shares take in part of that weight.", "The empty d shell of Cs isn't projected on, so the other atoms' shares take in part of that weight.", "The d shell of Np is wide enough to take in part of the neighbours' states, so its weight in the filled states can be too high.", "These states are calculated without spin–orbit coupling, which would split Cs 5p.", "The remaining notes are on the crystal's structure and ground state.", "A partly filled 5f shell has several states in r²SCAN, and a calculation can end in one that is up to 0.1 eV per atom above the lowest, with another gap and another ranking of the magnetic orders.", "The ground state's moments on neptunium are the spins alone, without the orbital moments that spin–orbit coupling brings. The real moments on neptunium, and their order, may be quite different, or they may vanish.", "r²SCAN puts the filled 5f levels of neptunium too high and the empty ones too low, so the real gap may be much wider than r²SCAN's.", "With spin–orbit coupling a gap in r²SCAN+rVV10 is usually too narrow, so it needn't be nearer the real one than the gap without.", "r²SCAN+rVV10 can choose the wrong magnetic order, or give one to a crystal that really has none."], "structure": {"cell": {"a": 8.138, "c": 23.971}, "sites": [["Cs", "9d", 0.5, 0, 0.5], ["Na", "3a", 0, 0, 0], ["Np", "9e", 0.5, 0, 0], ["S", "6c", 0, 0, 0.2717], ["S", "18h", 0.1554, 0.8446, 0.6072]], "relaxed_in": "r²SCAN+rVV10", "starting_structure": "a calculated one from the Alexandria database"}, "values": {"filled_shells": {"Cs 5p": {"electrons_per_atom": 6.0, "centre_eV": -8.44, "lower_mark_eV": -9.0, "upper_mark_eV": -8.2}, "Np 6d": {"electrons_per_atom": 2.3, "centre_eV": null, "lower_mark_eV": null, "upper_mark_eV": -1.5}, "Np 5f": {"electrons_per_atom": 3.9, "centre_eV": -0.74, "lower_mark_eV": -1.9, "upper_mark_eV": -0.2}, "S 3p": {"electrons_per_atom": 4.7, "centre_eV": -1.9, "lower_mark_eV": -3.1, "upper_mark_eV": -0.7}}, "shares_within_0.3_eV_of_the_valence_band_top_percent": {"Np 5f": 66, "S 3p": 31, "Np 6d": 1, "the rest": 2}, "shares_within_0.3_eV_of_the_conduction_band_bottom_percent": {"Np 5f": 84, "S 3p": 8, "Np 6d": 5, "the rest": 3}, "shares_of_the_highest_filled_state_percent": {"S 3p": 50, "Np 5f": 49, "the rest": 1}, "shares_of_the_lowest_empty_state_percent": {"Np 5f": 87, "Np 6d": 6, "S 3p": 4, "the rest": 2}, "other_spins_edge_below_the_valence_band_top_eV": 0.04, "other_spins_edge_above_the_conduction_band_bottom_eV": 0.12, "top_and_bottom_have_opposite_spins": false}, "ground_state": {"method": "r²SCAN+rVV10", "program": "our DFT code", "energy_above_hull_meV_per_atom": 32, "magnetic_order": "ferrimagnetic"}, "notes_on_the_results": {"notes": ["Part of Np 6d lies far down, among the s bands, which pull its lower mark down to −11.7 eV, and can pull its centre too, which comes out at −3.97 eV, so neither is given as a value.", "The highest energy at which Cs 5p holds most of the states is −8.08 eV, and the next band begins 4.35 eV above that."]}, "run_times": {"this_property": ["Our DFT code, r²SCAN+rVV10 single point with density of states (15 atoms, 4×4×4 k-mesh, 8×8×8 k-mesh for the density of states, spin-polarised): 5.5 min on 16 vCPUs (Intel Xeon)."]}}